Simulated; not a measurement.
{"formula": "ZrTi2PdO", "space_group": "I4/mcm", "property": "phonon-limited electrical resistivity", "method": {"name": "An attempt at harmonic phonons and their coupling to the electrons by linear response in r²SCAN, without spin–orbit coupling, and then at the Boltzmann equation, whose result our own script scales to the converged plasma energy", "program": "dft", "known_error": "In our tests it gave 0.35 to 1.6 times the measured resistivities of 37 compounds, and typically 0.85 times."}, "notes": ["Zr and Ti are ordered here on sites with like surroundings, over which a real sample may mix them at random. The resistivity is the ordered model's. Scattering by disorder is left out, and can far outweigh the phonons', so the disordered alloy's may be many times higher.", "Spin fluctuations are left out, and if they are strong here they would add to the resistivity."], "caution": "Some of these results are doubtful; see the notes after them.", "structure": {"cell": {"a": 5.645, "c": 9.234}, "sites": [["Zr", "4a", 0, 0, 0.25], ["Ti", "8h", 0.1852, 0.6852, 0], ["Pd", "4b", 0, 0.5, 0.25], ["O", "4c", 0, 0, 0]], "relaxed_in": "r²SCAN", "starting_structure": "a calculated one, made by putting other elements into a structure from the Materials Project or the Crystallography Open Database and relaxing it with the learned potential PET-OMat"}, "values": {"resistivity_300K_microohm_cm": null}, "ground_state": {"method": "r²SCAN", "program": "dft", "energy_above_hull_meV_per_atom": 15, "magnetic_order": "antiferromagnetic"}, "notes_on_the_results": {"notes": ["No value is given. The ground state has moments, which a run in PBEsol didn't keep, and this calculation is of the crystal without them.", "The run's numbers follow all the same. They may be far off.", "The DFT code relaxed the crystal again in r²SCAN, where its volume is 0.3% smaller. Linear response gave its harmonic phonons and their coupling to the electrons, on a mesh that stands for a supercell 11 Å wide. The electrons' smearing of 0.4 eV, with which the phonons were calculated, can hide a weak charge-density wave. For the sums over the Fermi surface, the phonons and their coupling were interpolated onto a much denser mesh.", "By the Boltzmann equation, phonons give a perfect crystal 64.3 μΩ cm at 300 K, as the inverse of its mean conductivity. It is 66.8 in the plane of a and b, and 59.8 along c.", "Carriers, in r²SCAN: a plasma energy of 3.04 eV, 0.85 states per eV per atom at the Fermi level, and a root mean square speed of 0.25 × 10⁶ m/s. The plasma energy is a root mean square over directions. It is 2.90 in the plane of a and b, and 3.31 along c. The density of states is averaged over much less than 0.1 eV, and a mean over that range differs from it.", "Scattering: λ = 0.55, and λ_tr = 0.57 with each collision counted by how much it turns the current. Half of λ_tr comes from phonons under 18.8 meV. The lifetime, by Drude's formula, is 8.21 fs.", "In μΩ cm, the resistivity is 1207 λ_tr over the square of the plasma energy in eV, times 0.93 for how fully 300 K excites the phonons, and times 0.93 for the rest: the current favours the states that scatter least, and the bands change within kT of the Fermi level. With only the temperature and the phonons' excitation changed, as in Ziman's formula, it rises by 0.378% per K at 300 K, and falls to 8.98 μΩ cm at 77 K, where that formula errs high. Half of the resistivity at 77 K comes from phonons under 13.6 meV.", "The mean free path, weighted by the current, is 2.59 nm. That is so short that a real crystal's resistivity would begin to saturate, below this value. A square wire 8 nm wide along c, the best of three directions at right angles, would have 73.7 μΩ cm, if its walls scatter every electron diffusely. Wires in other directions may differ: in our two tests on cubic metals, they gave up to 7% more in NiAl, and about twice as much in ReO₃.", "By Drude's formula, the resistivity is scaled from the plasma energy on the Fermi surface's mesh to the converged one. The mean free path isn't scaled, and its change with the mesh isn't given. With an eighth of the points on the mesh for the Fermi surface, the resistivity comes out within 1%, and the wire's differs by 1%. The full mesh's density of states is within 3% of the converged one. The phonons' own mesh wasn't refined.", "The remaining notes are on the crystal's structure and ground state.", "DFT often gives a metal weak moments that the real one lacks, so this one's may not be real."]}, "run_times": {"this_property": ["r²SCAN single point, 2 runs (10 atoms): 13 s (75 k-points) and 16 s (600 k-points) on 4 vCPUs (Intel Xeon).", "r²SCAN relaxation (10 atoms, 245 k-points, 5 steps): 20 s on 4 vCPUs (Intel Xeon Platinum 8488C).", "r²SCAN DFPT electron–phonon coupling with its ground state, Boltzmann resistivity and Eliashberg equations (10 atoms, 6×6×6 k-mesh, 2×2×2 q-mesh, 16×16×16 fine k- and q-mesh): 14 min on 60 vCPUs (Intel Xeon).", "Together these used 14 vCPU-hours."]}}